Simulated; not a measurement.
{"formula": "RhPdZnIn", "space_group": "Pmmm", "property": "orbital make-up of the electronic states", "method": {"name": "r²SCAN, with Löwdin's projections of the states", "program": "our DFT code", "known_error": "In our tests on 61 crystals, our DFT code and VASP agreed within 0.05 eV on a centre and 1 point on a share nine times in ten, but another choice of orbitals often changes a share by 10 to 60% of itself, and typically moves a centre by 0.1 eV, or by 0.3 for an early metal's d and 0.7 for a metal's p."}, "notes": ["Our DFT code projects the states on free atoms' orbitals, made orthogonal by Löwdin's method, and our own script averages over energy, so counts and shares are approximate.", "A shell's centre is the mean energy of the middle 80% of its filled states, over all its element's atoms, and its marks are the means around their 10% and 90% points. Its count includes its share of the bonds, so a formally empty shell has one too.", "In our tests against measurement (in arXiv:1505.05245 and arXiv:2007.11150), r²SCAN put the d states of Zn and Cd 1.6 to 3.2 eV too high.", "Energies are from the Fermi level, and states are counted down to −12 eV, or −17 for Zn 3d, In 5s and In 5p. A shell may have gaps between its marks, so its centre is a mean and needn't be a level. Weight in a distant band can pull a mark far out, and the centre too.", "Densities of states are of both spins, and are converged to about 5%, except beside narrow peaks and in dips. Those at the Fermi level are averaged over about 0.1 eV, so beside a steep edge they take in its tail.", "The rest of the states lies in shells that aren't named, such as most elements' outer s, or in no orbital, as between the atoms. Most metals' empty p shells aren't projected on, so their neighbours' counts and shares take in part of that weight.", "These states are calculated without spin–orbit coupling, which would split In 5p."], "values": {"filled_shells": {"Rh 4d": {"electrons_per_atom": 8.6, "centre_eV": -2.33, "lower_mark_eV": -4.6, "upper_mark_eV": -1.1}, "Pd 4d": {"electrons_per_atom": 9.4, "centre_eV": -3.43, "lower_mark_eV": -5.2, "upper_mark_eV": -1.8}, "Zn 3d": {"electrons_per_atom": 10.0, "centre_eV": -7.41, "lower_mark_eV": -7.6, "upper_mark_eV": -6.8}, "In 5s": {"electrons_per_atom": 1.1, "centre_eV": -6.85, "lower_mark_eV": -8.9, "upper_mark_eV": -2.5}, "In 5p": {"electrons_per_atom": 2.3, "centre_eV": -4.11, "lower_mark_eV": -7.3, "upper_mark_eV": -1.2}}, "states_at_the_fermi_level_per_eV_per_atom": 0.22, "mean_states_per_eV_per_atom_in_ranges_from_the_fermi_level": {"−1.5 to 0 eV": 0.46, "−0.3 to 0 eV": 0.22, "0 to 0.3 eV": 0.24, "0 to 1.5 eV": 0.35}, "shares_at_the_fermi_level_percent": {"Rh 4d": 40, "In 5p": 26, "Pd 4d": 10, "In 5s": 5, "Zn 3d": 1, "the rest": 19}, "states_at_the_fermi_level_per_eV_per_atom_of_its_element": {"Rh 4d": 0.35, "Pd 4d": 0.084, "Zn 3d": 0.006, "In 5s": 0.044, "In 5p": 0.22}}, "structure": {"cell": {"a": 3.407, "b": 4.226, "c": 4.252}, "sites": [["Rh", "1a", 0, 0, 0], ["Pd", "1g", 0, 0.5, 0.5], ["Zn", "1d", 0.5, 0, 0.5], ["In", "1f", 0.5, 0.5, 0]], "relaxed_in": "r²SCAN", "starting_structure": "a calculated one from the Alexandria database"}, "ground_state": {"method": "r²SCAN", "program": "our DFT code", "energy_above_hull_meV_per_atom": 30, "magnetic_order": "none"}, "notes_on_the_results": {"notes": ["Within 1.5 eV of the Fermi level the density of states, per eV and atom and averaged over about 0.1 eV, is highest (1.41) at the lower end of that range. Within 1.5 eV of the Fermi level it is lowest (0.21) at −0.05 eV."]}, "run_times": {"this_property": ["Our DFT code, r²SCAN single point with density of states (4 atoms, 720 k-points, 4,864-point k-mesh for the density of states): 34 s on 4 vCPUs (AMD EPYC)."]}}